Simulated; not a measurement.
{"formula": "SrLa2Sc2O7", "space_group": "I4/mmm", "property": "band gap under pressure", "method": {"name": "r²SCAN, from cells of slightly less and more volume with the shape and atoms relaxed, at 0 K", "program": "dft", "known_error": "In our tests of r²SCAN on nine mostly stiff crystals without moments, the gap's dE/d ln V was on average 1.0 eV from the measured one and its dE/dP 7 meV per GPa, though a soft crystal's error per GPa can be many times that."}, "notes": ["The remaining notes are on the crystal's structure and ground state.", "The gap in r²SCAN is typically 20 to 30% too narrow, by our tests."], "caution": "Some of these results are doubtful; see the notes after them.", "structure": {"cell": {"a": 4.054, "c": 20.763}, "sites": [["Sr", "2a", 0, 0, 0], ["La", "4e", 0, 0, 0.1827], ["Sc", "4e", 0, 0, 0.4023], ["O", "2b", 0, 0, 0.5], ["O", "4e", 0, 0, 0.2926], ["O", "8g", 0, 0.5, 0.1073]], "relaxed_in": "r²SCAN", "starting_structure": "a calculated one from the Materials Project"}, "values": {"gap_slope_with_pressure_meV_per_GPa": 4.8, "gap_slope_with_log_volume_eV": -0.7, "least_direct_gap_slope_with_log_volume_eV": 0.95, "hydrostatic_bulk_modulus_GPa": 148}, "ground_state": {"method": "r²SCAN", "program": "dft", "energy_above_hull_meV_per_atom": 42, "band_gap_eV": 3.87, "magnetic_order": "none"}, "notes_on_the_results": {"notes": ["With 2% less and more volume (steps of 0.02 in ln V), and the shape and atoms relaxed, the pressure changes by +3.09 and −2.83 GPa, which is a bulk modulus of 148 GPa. Each 1% of volume changes a by 0.36% and c by 0.29%.", "The r²SCAN gap changes by +12 meV when squeezed and by −16 meV when stretched, so dE/d ln V is −0.70 eV and dE/dP is 4.8 meV per GPa.", "The least direct gap changes by −22 meV when squeezed and by +16 meV when stretched, so its dE/d ln V is 0.95 eV and its dE/dP is −6.4 meV per GPa.", "A slope of under 1 eV in the volume is within the method's error, so even its sign is unsure."]}, "run_times": {"this_property": ["r²SCAN relaxation in a fixed cell, 5 runs (12 atoms, 243 k-points): from 6 s (2 steps) to 12 s (3 steps) on 16 vCPUs (AMD EPYC), summing to 48 s.", "r²SCAN single point with band energies, 3 runs (12 atoms, 64 k-points): from 8 s (bands at 27 k-points) to 10 s (bands at 28 k-points) on 4 vCPUs (AMD EPYC), summing to 27 s.", "Together these used 15 vCPU-minutes."]}}